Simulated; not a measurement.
{"formula": "VO2", "space_group": "Cc", "property": "orbital make-up of the electronic states", "method": {"name": "r²SCAN+U (U = 1 eV on V), with Löwdin's projections of the states", "program": "our DFT code", "known_error": "In our tests on eleven compounds of Cr to Ni, VASP's U, which acts on other orbitals than our DFT code's, gave the d states 1 to 9 points more of the valence edge, in one made the lowest empty state another band's, and moved the d states' centre up by up to 0.4 eV and the anion's p down by up to 0.6 in the five where those were compared, while another choice of orbitals often changes a share by 10 to 60% of itself."}, "notes": ["Our DFT code projects the states on free atoms' orbitals, made orthogonal by Löwdin's method, and our own script averages over energy, so counts and shares are approximate.", "A shell's centre is the mean energy of the middle 80% of its filled states, over all its element's atoms, and its marks are the means around their 10% and 90% points. Its count includes its share of the bonds, so a formally empty shell has one too.", "What a shell has below the lowest energy that is counted, as in the 2s bands of N, O and F, is left out, so its count can be short.", "Energies are from the valence-band top, and states are counted down to −12 eV. A shell may have gaps between its marks, so its centre is a mean and needn't be a level. Weight in a distant band can pull a mark far out, and the centre too.", "The U lowers the filled states of the shell that it acts on and raises the empty ones, so these figures depend on its size.", "The shares of the highest filled and the lowest empty state are means over any states that are degenerate with them. Those within 0.3 eV can differ, since a flatter band nearby can outweigh that state.", "The rest of the states lies in shells that aren't named, such as most elements' outer s, or in no orbital, as between the atoms. Most metals' empty p shells aren't projected on, so their neighbours' counts and shares take in part of that weight.", "The remaining notes are on the crystal's structure and ground state.", "r²SCAN+U can choose the wrong magnetic order, or give one to a crystal that really has none.", "A U can give moments to a compound with one d electron that really has none, as it does the metal SrVO₃, and VO₂, whose ions really pair."], "caution": "The crystal's structure or ground state is in some doubt; see the notes after the results.", "structure": {"cell": {"a": 5.531, "b": 8.154, "c": 9.052, "beta": 91.67}, "sites": [["V", "4a", 0, 0.0716, 0], ["V", "4a", 0.0132, 0.4318, 0.9934], ["V", "4a", 0.24, 0.2387, 0.2544], ["O", "4a", 0.0513, 0.2528, 0.8625], ["O", "4a", 0.1734, 0.0766, 0.37], ["O", "4a", 0.1848, 0.4174, 0.3799], ["O", "4a", 0.3185, 0.0775, 0.0889], ["O", "4a", 0.3222, 0.4198, 0.0937], ["O", "4a", 0.4518, 0.2496, 0.6291]], "relaxed_in": "r²SCAN+U (U = 1 eV on V)", "starting_structure": "a calculated one from the Alexandria database"}, "values": {"filled_shells": {"V 3d": {"electrons_per_atom": 2.9, "centre_eV": -3.77, "lower_mark_eV": -6.3, "upper_mark_eV": -0.3}, "O 2p": {"electrons_per_atom": 4.9, "centre_eV": -4.14, "lower_mark_eV": -6.1, "upper_mark_eV": -2.2}}, "shares_within_0.3_eV_of_the_valence_band_top_percent": {"V 3d": 72, "O 2p": 26, "the rest": 2}, "shares_within_0.3_eV_of_the_conduction_band_bottom_percent": {"V 3d": 86, "O 2p": 12, "the rest": 2}, "shares_of_the_highest_filled_state_percent": {"V 3d": 66, "O 2p": 32, "the rest": 2}, "shares_of_the_lowest_empty_state_percent": {"V 3d": 86, "O 2p": 12, "the rest": 1}, "other_spins_edge_below_the_valence_band_top_eV": 1.68, "other_spins_edge_above_the_conduction_band_bottom_eV": 0.87, "top_and_bottom_have_opposite_spins": false}, "ground_state": {"method": "r²SCAN+U", "program": "our DFT code", "energy_above_hull_meV_per_atom": 80, "magnetic_order": "ferromagnetic"}, "notes_on_the_results": {"notes": ["The remaining notes are on the crystal's structure and ground state.", "The crystal lies 80 meV per atom above another structure of this formula, one from our own calculations in space group P2_1/c.", "Another structure of this formula, a measured one (COD 3000344) in space group P2_1/c, lies 71 meV per atom below the crystal.", "The electrons with a U may settle in several states, and this is the lowest that a search found in this cell."]}, "run_times": {"this_property": ["Our DFT code, r²SCAN+U single point with density of states (18 atoms, 196 k-points, 864-point k-mesh for the density of states, spin-polarised): 87 s on 16 vCPUs (AMD EPYC)."]}}